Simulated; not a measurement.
{"formula": "HfPd2Ga2", "space_group": "Pmmn", "property": "electric field gradients and quadrupole couplings", "method": {"name": "r²SCAN", "program": "our DFT code", "known_error": "In our tests on 74 crystals, 83 quadrupole couplings of various elements lay typically 10% from the measured ones, and within 25% four times in five, though small ones can be far off."}, "notes": ["The gradients are for atoms at rest. Vzz is the tensor's principal value of largest size. A coupling is the size of eQVzz/h, for the isotope's tabulated quadrupole moment Q (Stone, IAEA, INDC(NDS)-0833, 2021). A site's number counts its element's sites in the structure's order.", "Spin–orbit coupling is left out, which can move the gradients at and beside Hf. In our tests it moved some heavy elements' by next to nothing, and Bi's in Bi₂Se₃ by over half."], "caution": "Some of these results are doubtful; see the notes after them.", "values": {"sites": {"Hf": {"Vzz_1e21_V_per_m2": -16.7, "asymmetry": 0.26, "isotope": "177Hf", "quadrupole_coupling_size_MHz": 1362, "highest_NQR_line_MHz": 290}, "Pd1": {"Vzz_1e21_V_per_m2": 5.3, "asymmetry": 0.07, "isotope": "105Pd", "quadrupole_coupling_size_MHz": 84.5, "highest_NQR_line_MHz": 25.3}, "Pd2": {"Vzz_1e21_V_per_m2": -2.9, "asymmetry": 0.04, "isotope": "105Pd", "quadrupole_coupling_size_MHz": 46.3, "highest_NQR_line_MHz": 13.9}, "Ga1": {"Vzz_1e21_V_per_m2": 9.35, "asymmetry": 0.04, "Vzz_axis": "along a", "isotope": "69Ga", "quadrupole_coupling_size_MHz": 38.6, "highest_NQR_line_MHz": 19.3}, "Ga2": {"Vzz_1e21_V_per_m2": 7.0, "asymmetry": 0.79, "Vzz_axis": "along a", "isotope": "69Ga", "quadrupole_coupling_size_MHz": 28.9, "highest_NQR_line_MHz": 15.9}}}, "structure": {"origin_choice": 2, "cell": {"a": 3.109, "b": 4.43, "c": 11.797}, "sites": [["Hf", "2a", 0.25, 0.25, 0.2455], ["Pd", "2a", 0.25, 0.25, 0.646], ["Pd", "2b", 0.25, 0.75, 0.9622], ["Ga", "2a", 0.25, 0.25, 0.8593], ["Ga", "2b", 0.25, 0.75, 0.5338]], "relaxed_in": "r²SCAN", "starting_structure": "a calculated one from the Alexandria database"}, "ground_state": {"method": "r²SCAN", "program": "our DFT code", "energy_above_hull_meV_per_atom": 103, "magnetic_order": "none"}, "notes_on_the_results": {"notes": ["By Löwdin's projections, Ga1's p orbital along the axis of Vzz holds 0.68 electrons, and the two across it 0.87 each on average; Ga2's p orbital along the axis of Vzz holds 0.63 electrons, and the two across it 0.81 each on average. These counts move charge from anions to cations, so they compare only between sites with like neighbours, and to about 0.03 electron. In our tests an imbalance of under 0.2 electron followed the gradient poorly.", "The gradient at Pd1 and Pd2 is what is left of large parts that cancel. In our repeats of gradients over 0.3 × 10²¹ V/m² that passed our other checks, our DFT code's and VASP's sizes differed by over a quarter at 3 of 36 sites of Pd and 12 of 55 of Pt.", "At Hf, Pd1 and Pd2, a coarser mesh of k-points may change the gradient by up to a quarter, or by 0.04 × 10²¹ V/m² where it is small."]}, "run_times": {"this_property": ["Our DFT code, r²SCAN single point with electric field gradients, 2 runs (10 atoms): 31 s (1,144 k-points) and 49 s (2,340 k-points) on 16 vCPUs (Intel Xeon).", "Our DFT code, r²SCAN single point (10 atoms, 528 k-points): 87 s on 4 vCPUs (Intel Xeon).", "Together these used 27 vCPU-minutes."]}}